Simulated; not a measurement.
{"formula": "LaY3O6", "space_group": "C2", "property": "surface energy and band edges", "of": {"face": "(0 0 1)", "terminations": ["YO3, with 2 Y at 0.21 Å beneath it as cut", "LaO2, with YO at 0.19 Å beneath it as cut"]}, "method": {"name": "r²SCAN on a slab, with HSE06 for the band edges that are marked so", "program": "dft", "known_error": "In our tests on ten faces, ionisation energies were on average 0.4 eV off in HSE06 and 0.8 in r²SCAN, and up to 1.1 and 1.7 too low (MgO), and seven faces' affinities 0.3 and 0.4 eV off on average, and up to 0.9 and 1.2; the surface energy is untested."}, "notes": ["The band edges are the crystal's own, and leave out the face's states in the gap, which either side may hold.", "The cut breaks 12.1 Y–O (2.24 to 2.33 Å) and 2.4 La–O (2.41 to 2.43 Å) bonds per nm², for the two new faces together.", "The slab's two sides differ, so its energy and stress are their means, and any pair of numbers is in the order of the terminations.", "The slab is bare and stoichiometric. A learned potential (PET-OMat) chose its cut and starting positions, from which r²SCAN relaxed it, with its middle held. A reconstruction may have been missed.", "The remaining notes are on the crystal's structure and ground state.", "The gap in r²SCAN is typically 20 to 30% too narrow, by our tests."], "caution": "Some of these results are doubtful; see the notes after them.", "structure": {"cell": {"a": 15.293, "b": 10.789, "c": 10.785, "beta": 134.85}, "sites": [["La", "2a", 0, 0, 0], ["La", "2a", 0, 0.4939, 0], ["La", "4c", 0.03, 0.7764, 0.2831], ["Y", "2b", 0, 0.0609, 0.5], ["Y", "2b", 0, 0.5543, 0.5], ["Y", "4c", 0.0344, 0.2758, 0.7812], ["Y", "4c", 0.2415, 0.2789, 0.7386], ["Y", "4c", 0.2485, 0.5261, 0.9667], ["Y", "4c", 0.2487, 0.0262, 0.5339], ["Y", "4c", 0.2497, 0.2742, 0.249], ["O", "4c", 0.1056, 0.4049, 0.7045], ["O", "4c", 0.114, 0.1517, 0.0087], ["O", "4c", 0.1152, 0.1755, 0.4747], ["O", "4c", 0.1156, 0.9096, 0.5266], ["O", "4c", 0.1232, 0.3699, 0.2684], ["O", "4c", 0.1227, 0.6482, 0.2189], ["O", "4c", 0.123, 0.6698, 0.7568], ["O", "4c", 0.1317, 0.8761, 0.993], ["O", "4c", 0.1519, 0.1361, 0.7811], ["O", "4c", 0.1534, 0.6302, 0.5256], ["O", "4c", 0.1565, 0.4112, 0.0219], ["O", "4c", 0.1591, 0.9171, 0.2917]], "relaxed_in": "r²SCAN", "starting_structure": "a guess, made by putting other elements into another crystal's structure, and relaxing or resizing it with learned potentials", "slab": {"atoms": 120, "thickness_A": 22.9, "surface_cell": {"a": 9.36, "b": 9.36, "gamma": 109.6}}}, "values": {"mean_surface_energy_J_per_m2": 1.21, "ionisation_energy_eV": [5.04, 4.91], "electron_affinity_eV": [0.87, 0.75], "ionisation_energy_hse06_eV": [5.72, 5.57], "electron_affinity_hse06_eV": [0.52, 0.38], "filled_surface_states_above_valence_top_eV": 0.21, "empty_surface_states_below_conduction_bottom_eV": 0.45, "mean_tensile_surface_stress_averaged_over_directions_N_per_m": 0.2, "outer_atoms_move_out_from_slab_middle_A": [{"Y": -0.21, "O": -0.09}, {"La": 0.0, "O": -0.11}]}, "ground_state": {"method": "r²SCAN", "program": "dft", "energy_above_hull_meV_per_atom": 22, "magnetic_order": "none"}, "notes_on_the_results": {"notes": ["The lowest of the face's empty states lies only 1.20 eV under the lower of the two vacuum levels. If it's on that side, it may reach well outside the face.", "Another cut of this face gives 1.16 J/m², as the mean of its two sides."]}, "run_times": {"this_property": ["The learned potential PET-OMat, first guess at the structure, which DFT may not use (40 atoms): 14 s on 4 vCPUs (AMD EPYC).", "The learned potential PET-OMat, screening and relaxations of candidate slabs, 6 runs: from 52 s (at most 128 atoms, 1 face) to 12 min (at most 128 atoms, 12 faces) on 16 vCPUs (Intel Xeon), summing to 23 min.", "r²SCAN single point, 22 runs: from 18 s (40 atoms, 36 k-points) to 4.9 min (240 atoms, 4 k-points, cell with vacuum) on 16 vCPUs (AMD EPYC), summing to 32 min.", "r²SCAN relaxation in a fixed cell, 6 runs (4 k-points, cell with vacuum): from 39 s (80 atoms, 5 steps) to 95 s (120 atoms, 6 steps) on 16 vCPUs (AMD EPYC), summing to 6.7 min.", "r²SCAN single point with band energies, 3 runs (120 atoms, 9 k-points, bands at 14 k-points, cell with vacuum): 3.4 to 3.9 min each on 16 vCPUs (AMD EPYC), summing to 11 min.", "r²SCAN single point with band energies, 2 runs (40 atoms, bands at 1 k-point): 36 s (2×2×2 k-mesh) and 53 s (16 k-points) on 4 vCPUs (AMD EPYC).", "HSE06 single point with band energies (40 atoms, 2×2×2 k-mesh, bands at 1 k-point): 38 s on 16 vCPUs (AMD EPYC).", "HSE06 single point, 3 runs (80 atoms, 4 k-points, cell with vacuum): 41 to 60 min each on 32 vCPUs (AMD EPYC), summing to 2.5 h.", "Together these used 99 vCPU-hours.", "These runs were for 8 cuts of its faces together."]}}